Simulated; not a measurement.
{"series": "Selective deposition: SiH₃(NiPr₂) [(diisopropylamino)silane], after SiMe₃(NMe₂) [(dimethylamino)trimethylsilane], on two surfaces. The first is each member in turn, and the second is amorphous Si₃N₄ with 4.3 NH₂ and 4.3 NH per nm²", "what_changes": "the first surface", "about": "These values are gathered from the members' own records, and the series may have further members that aren't given here. A pair of members is compared in the methods that have both. The methods disagree on it if two put it in opposite orders, each by more than any stated margin, and it's otherwise too close to tell if one is within that margin. Signs are counted likewise. A percentage is null where the mean size is within the margin. Agreement between methods doesn't show that they're right.", "quantities": [{"quantity": "the inhibitor's binding energy on the first clean surface less that on the second, in eV, which is negative where the first binds it more strongly", "methods_and_checks": ["Plane-wave PAW DFT, on periodic slabs. Learned potentials quenched any glass and proposed the poses and paths, and r²SCAN+rVV10 refined the lowest, so it gives the structures, bond lengths and charges. The other functionals' energies are single points on those structures, with hybrids only where the slab has a gap. A lower pose or path may exist, and only a few sorts of first reaction were searched. This method's transition states missed our check against measurements: r²SCAN+rVV10 put 18 of 19, mostly of small molecules on silicon and metals, lower against the gas than experiments do, and was off by 0.38 eV on average (76% of their mean size, or 3.7 decades in a rate at 250 °C), and rev-vdW-DF2 by 0.30 eV (59%). A second check judged r²SCAN+rVV10's mean errors by pass marks that we fixed beforehand. Its measurements are mostly of small molecules, and its desorptions mostly of weakly bound ones, near 200 K. The 55 free-energy barriers to desorption from metals were 22% off, mostly too high, which passes, but is no better than guessing one value for all (rev-vdW-DF2 was 30% off, mostly too low, and misses). Without Au and Ag r²SCAN+rVV10's error is 32%, which would miss. The 31 on bare oxides and graphite were 18% off, which passes (rev-vdW-DF2 was 29% off, and misses). The 20 prefactors of desorption were 1.5 decades off, mostly too high, which only just passes, but is no better than guessing one value for all. The 16 free-energy barriers to a first reaction on metals were 26% off, mostly too low, which misses (rev-vdW-DF2 was 26% off, mostly too low, and misses). The 14 free-energy barriers to a layer's decomposition on metals were 51% off, mostly too high, which misses, and is no better than guessing one value for all (rev-vdW-DF2 was 50% off, and misses). The worst was four times too high, in a perfect layer that left its fragments no free site, and 3 more layers gave no value. The 10 chances that a precursor reacts at a collision were 4.2 decades off, too high in 8, which misses, and is no better than guessing one value for all (rev-vdW-DF2 was 4.0 decades off, too high in 8, and misses). About half of those references are our estimates from the dose that saturates a face, whereas the calculation is for its best site. The 12 chances that H₂ or CH₄ reacts at a collision with a metal were 1.6 decades off, too high in 12, which passes (rev-vdW-DF2 was 1.0 decades off, too high in 10, and passes). The 43 full layers' densities were 27% off, which misses. On metals the outcome was right for 42 of 43 molecules that react on heating, and 18 of 27 that leave whole, which misses. Another 5 of its slowest cases hadn't ended. No rate was checked for a precursor of Mo, Ru or Hf, on a native oxide, or for any precursor on a layer. These are calculated steps on ideal slabs, and no forecast of whether or where a film grows, even where the methods agree. A rule that we built on such steps called 22 of 50 published cases of selective deposition rightly (44%), where always saying “no selectivity” gets 25."], "members": [{"member": "bare Mo(110)", "r²SCAN+rVV10": -0.62, "rev-vdW-DF2": -0.47, "optB88-vdW": -0.29}, {"member": "bare Ru(0001)", "r²SCAN+rVV10": -0.74, "rev-vdW-DF2": -0.47, "optB88-vdW": -0.3}, {"member": "bare W(110)", "r²SCAN+rVV10": -0.67, "rev-vdW-DF2": -0.47, "optB88-vdW": -0.28}], "agreement": {"margin": 0.05, "all methods": {"on_each_member's_sign": {"agree": 3, "disagree": 0}, "on_each_pair's_order": {"agree": 0, "disagree": 0, "too_close_to_tell": 3}}, "rev-vdW-DF2 against r²SCAN+rVV10": {"on_each_member's_sign": {"agree": 3, "disagree": 0}, "on_each_pair's_order": {"agree": 0, "disagree": 0, "too_close_to_tell": 3}, "mean_difference": 0.207, "mean_absolute_difference_as_percent_of_the_mean_size": 30.5, "mean_absolute_difference_in_changes_between_members_as_percent_of_their_mean_size": 100.0}, "optB88-vdW against r²SCAN+rVV10": {"on_each_member's_sign": {"agree": 3, "disagree": 0}, "on_each_pair's_order": {"agree": 0, "disagree": 0, "too_close_to_tell": 3}, "mean_difference": 0.387, "mean_absolute_difference_as_percent_of_the_mean_size": 57.1, "mean_absolute_difference_in_changes_between_members_as_percent_of_their_mean_size": 91.7}}}]}